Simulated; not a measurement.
{"formula": "Sc3AuZn2", "space_group": "P-3m1", "property": "relaxed structure and formation energy", "method": {"name": "r²SCAN", "program": "our DFT code", "known_error": "On alloys and other crystals with few anions or none in our tests, it missed measured formation enthalpies by 0.05 eV per atom and volumes by 1.5% on average. Its competing phases and elements may have used one too. Put on one zero, their energies agreed within 0.13 meV per atom in nine of ten, but about one magnetic run in fifty ended in another state."}, "notes": ["A learned potential took the relaxation's first steps, and DFT finished it. No distortion of lower symmetry was looked for, except any that an order of spins or orbitals brings, so the crystal may be unstable against one.", "The values with spin–orbit coupling rest on a further run, with no atom moved. All the others leave it out. In our tests on six compounds, our DFT code and VASP differed by 0.01 eV per atom on average in the coupling's effect on the formation energy.", "The hull is built from a list of measured and predicted phases of these elements, in the same method. Most of those were relaxed by a learned potential and then loosely by DFT, which in a few left the potential's cell as it was.", "In our tests the cohesive energies of 22 transition metals missed by 0.4 eV per atom on average, and a compound carries its elements' errors in proportion.", "The states at the Fermi level are averaged over about 0.1 eV.", "A label such as Sc1 counts that element's sites, in the structure's order.", "Our list of phases has no other structure of this formula, so none was compared."], "structure": {"cell": {"a": 4.735, "c": 5.799}, "sites": [["Sc", "1a", 0, 0, 0], ["Sc", "2d", "1/3", "2/3", 0.3354], ["Au", "1b", 0, 0, 0.5], ["Zn", "2d", "1/3", "2/3", 0.8478]], "relaxed_in": "r²SCAN", "before_relaxation": {"source": "a calculated one from the Alexandria database", "space_group": "P-3m1", "cell": {"a": 4.761, "c": 5.841}, "sites": [["Sc", "1a", 0, 0, 0], ["Sc", "2d", "1/3", "2/3", 0.3346], ["Au", "1b", 0, 0, 0.5], ["Zn", "2d", "1/3", "2/3", 0.8461]]}}, "values": {"formation_energy_eV_per_atom": -0.565, "energy_above_hull_meV_per_atom": 5, "cohesive_energy_eV_per_atom": 3.64, "band_gap_eV": 0.0, "states_at_fermi_level_per_eV_per_atom": 0.63, "unenhanced_sommerfeld_coefficient_mJ_per_K2_per_mol_of_atoms": 1.49, "density_g_per_cm3": 6.82, "volume_Å3_per_atom": 18.77, "magnetic_order": "none", "formation_energy_with_spin_orbit_eV_per_atom": -0.581, "band_gap_with_spin_orbit_eV": 0.0, "states_at_fermi_level_with_spin_orbit_per_eV_per_atom": 0.62, "dimensions_of_bonding": 3, "is_polar": false, "nearest_neighbours_Å": {"Sc–Zn": 2.83, "Sc–Au": 2.9}, "neighbours": {"Sc1": "6 Zn at 2.87 Å, 2 Au at 2.90 Å and 6 Sc at 3.36 Å", "Sc2": "5 Zn (1 at 2.83, 3 at 2.93 and 1 at 2.97 Å), 3 Au at 2.90 Å and 6 Sc (3 at 3.33 and 3 at 3.36 Å)", "Au": "8 Sc at 2.90 Å and 6 Zn at 3.40 Å", "Zn": "8 Sc at 2.83 to 2.97 Å, 3 Zn at 3.25 Å and 3 Au at 3.40 Å"}, "lowest_mixture_of_other_formulas": [{"formula": "Sc4AuZn3", "space_group": "P4/mmm", "share_of_atoms": 0.667, "formation_energy_eV_per_atom": -0.53, "structure_is_by_analogy": true}, {"formula": "Sc2AuZn", "space_group": "P4/mmm", "share_of_atoms": 0.333, "formation_energy_eV_per_atom": -0.651, "structure_is_from": "OQMD"}], "energy_above_that_mixture_meV_per_atom": 5}, "notes_on_the_results": {"notes": ["The formation energy is relative to hcp Sc (ferromagnetic in r²SCAN, unlike the real metal; the moments lower it by about 40 meV per atom), fcc Au and hcp Zn.", "The relaxed crystal is itself among the listed phases, one from Alexandria.", "No lower state came from starting with parallel or opposed spins."]}, "run_times": {"relaxation_and_ground_state": ["The learned potential PET-MAD, first guess at the structure, which DFT may not use (6 atoms): 10 s on 4 vCPUs (Intel Xeon).", "Our DFT code, r²SCAN single point, 10 runs: from 6 s (6 atoms, 100 k-points, spin-polarised) to 17 s (6 atoms, 288 k-points, spin-polarised, light settings) on 4 vCPUs (AMD EPYC), summing to 1.9 min.", "Our DFT code, r²SCAN single point (12 atoms, 144 k-points, spin-polarised, light settings): 11 s on 16 vCPUs (AMD EPYC).", "Our DFT code, r²SCAN relaxation (6 atoms, 448 k-points, 4 steps): 15 s on 4 vCPUs (AMD EPYC).", "Our DFT code, r²SCAN single point with band energies (6 atoms, 525 k-points, bands at 231 k-points): 17 s on 4 vCPUs (AMD EPYC).", "Our DFT code, r²SCAN single point with density of states (6 atoms, 144 k-points, 1,152-point k-mesh for the density of states): 14 s on 4 vCPUs (AMD EPYC).", "Our DFT code, r²SCAN+SOC single point with density of states (6 atoms, 144 k-points, 1,152-point k-mesh for the density of states): 14 s on 16 vCPUs (AMD EPYC).", "Together these used 18 vCPU-minutes."]}}